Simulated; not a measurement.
{"step": "BHCl* → BH* + Cl*", "face": "Ni(111)", "about": "Part of a network of reactions for the thermal atomic layer deposition of Ni on itself. The slab was cut from the crystal at rev-vdW-DF2's lattice (a = 3.497 Å), and is 6.1 Å thick, with its lowest 50% of atoms held. It's a magnet in rev-vdW-DF2, with up to 0.7 μB on an atom, and the learned potentials that proposed its structures take no spin. In rev-vdW-DF2's tests of this slab with Cl, CO and an adatom, a finer k-mesh than the energies' moved an energy of adsorption by up to 0.01 eV (0.8%), a wider cell (where the site was the same) by 0.007 eV (0.4%), and more held layers by 0.01 eV (0.6%), where the percentages are of those energies' mean size. r²SCAN+rVV10 makes the clean slab a stronger magnet than rev-vdW-DF2 does (0.81 μB an atom against 0.65), and can stand apart on it: counted from CH₄ and H₂, it puts a C atom 0.48 eV higher, against at most 0.13 on the pure metals without spin.", "method": "Plane-wave PAW DFT in our DFT code. rev-vdW-DF2 made the structures and vibrations, from starts that learned potentials proposed, and r²SCAN+rVV10, optB88-vdW and RPBE are single points on those structures. optB88-vdW is close kin to rev-vdW-DF2, so their agreement shows little, and RPBE has no dispersion, so it binds large fragments too weakly. A star marks what is adsorbed. Each fragment is alone in its cell on a clean face, where a film that grows is crowded and rough. Energies are electronic, with no zero-point energy unless they say so. The slab is Ni64, with its lowest 32 atoms held, in a cell of 0.85 nm² by 22.5 Å, with a dipole correction. Its k-mesh is 2×2 shifted for structures and 3×3 shifted for energies, which are extrapolated from a Gaussian smearing of 0.2 eV. Each energy had a search for lower electronic states. rev-vdW-DF2's also tested for a magnet, and the other methods have spin only where it found one. Wavenumbers are with the slab held still, so by the reduced mass the stretch of a bond to one of its atoms is too low, by up to about half where that atom is much the lighter. Reactants and products are each at their lowest found, and apart, from runs that aren't among those timed here. Atoms count as bonded within 1.22 times the sum of their covalent radii plus 0.1 Å, and hollows of different stacking aren't told apart.", "search": "The learned potential PET-MAD began 18 scans and 40 guesses with the bonds half made, and refined the lowest, which it also tried at 24 other places. Another learned potential climbed from 32 copies of the lowest tops. DFT tried 3 of the lowest paths, and a lower one may exist. Moves between sites and conformers are taken to be faster than the step. One calculator jumped between all these structures, which is the likely cause of any warning on its trajectory's energy.", "known_errors": ["Against 15 barriers of small molecules on Ru, Rh, Ir and NiAl, derived from measurements (three are those of functionals that match molecular beams, one of them RPBE), the mean absolute error was 0.41 eV (46% of the mean size) in rev-vdW-DF2, 0.50 (55%) in r²SCAN+rVV10, 0.35 (39%) in optB88-vdW and 0.16 (18%) in RPBE. On average rev-vdW-DF2 put the 7 from the gas 0.56 eV (77%) too low, the 5 splittings on the surface 0.29 eV (31%) too low and the 3 recombinations 0.28 eV (22%) too high. In rev-vdW-DF2, 29 differences between them of over 0.2 eV (0.87 on average) were 58% off, and 86% had the right sign. So rev-vdW-DF2 missed our pass mark (0.2 eV and 25%, with differences under 50% off and 85% right in sign). RPBE met it. Trends between faces are barely tested. No measured case had a halogen, a precursor or a large ligand, or was on Mo or a silicide.", "A random 162 steps were searched again on PET-MAD alone, about three times as hard and from another seed. In rev-vdW-DF2 its top was over 0.1 eV lower (about 14% of a typical barrier) in 24, and that much higher in 11. Only 10 of the lower ones were converged saddles that lead to the products, and those were at most 0.5 eV lower.", "As a test of the program alone, VASP made r²SCAN+rVV10 single points on the same structures for 1099 steps of smaller fragments without spin. Its barriers differed from our DFT code's by a mean 0.004 eV (0.6% of their mean size), and by at most 0.03."], "outcome": "The top is a saddle that was converged on DFT's forces, with a negative curvature along its mode. DFT relaxations from its two sides gave the structures before and after it. Those could stop at 0.05 eV/Å, so either may be a shelf and no true minimum.", "top_above_the_reactants_eV": {"rev-vdW-DF2": 0.46, "r²SCAN+rVV10": 0.4, "optB88-vdW": 0.44, "RPBE": 0.64, "range": "0.24 eV, 49% of their mean size (0.06 eV without RPBE)"}, "reaction_energy_eV": {"rev-vdW-DF2": -0.3, "r²SCAN+rVV10": -0.45, "optB88-vdW": -0.32, "RPBE": -0.05, "range": "0.40 eV, 143% of their mean size (0.15 eV without RPBE)", "signs": "agree"}, "rates": {"about": "By transition-state theory, at kT/h over the highest in free energy of the top and the two sides, with no tunnelling, diffusion or count of equivalent paths. Where two fragments meet, a constant is per site, and is to be multiplied by both coverages. The adsorbate's atoms vibrate harmonically on a rigid slab, with imaginary modes and those under 50 cm⁻¹ raised to that, which understates the entropy of what is loosely bound.", "°C": [200, 300, 400], "forward": {"rev-vdW-DF2_zero_point_change_to_the_top_eV": -0.01, "rev-vdW-DF2_prefactor_over_the_top_at_300_°C_per_s": "2.7e+12", "log10_rate_constant_per_s": {"rev-vdW-DF2": [7.5, 8.4, 9.0], "r²SCAN+rVV10": [8.2, 9.0, 9.5], "optB88-vdW": [7.7, 8.6, 9.2], "RPBE": [5.7, 6.9, 7.7], "range": [2.5, 2.1, 1.8], "range_without_RPBE": [0.7, 0.6, 0.5]}}, "backward": {"rev-vdW-DF2_zero_point_change_to_the_top_eV": -0.01, "rev-vdW-DF2_prefactor_over_the_top_at_300_°C_per_s": "7.4e+12", "log10_rate_constant_per_s": {"rev-vdW-DF2": [4.9, 6.3, 7.3], "r²SCAN+rVV10": [4.0, 5.5, 6.6], "optB88-vdW": [4.8, 6.2, 7.2], "RPBE": [5.6, 6.9, 7.8], "range": [1.6, 1.4, 1.2], "range_without_RPBE": [0.9, 0.8, 0.7]}}}, "in_rev-vdW-DF2": {"apart": {"BHCl*": "B to 3 Ni; H to 1 Ni", "BH*": "B to 3 Ni", "Cl*": "Cl to 3 Ni"}, "along_the_path": {"before": {"eV_against_the_top_on_the_structures_mesh": -0.45, "parting_B1–Cl3_Å": 1.76, "bonded": "B to 3 Ni; H to 1 Ni"}, "top": {"eV_against_the_top_on_the_structures_mesh": 0.0, "parting_B1–Cl3_Å": 1.95, "bonded": "B to 3 Ni; Cl to 2 Ni"}, "after": {"eV_against_the_top_on_the_structures_mesh": -0.55, "parting_B1–Cl3_Å": 3.04, "bonded": "B to 3 Ni; Cl to 3 Ni"}}, "at_the_top": {"bonds_to_the_slab_Å": {"B1–Ni(s)": [1.98, 2.06, 2.08], "Cl3–Ni(s)": [2.38, 2.48]}, "own_bonds_Å": {"B1–H2": 1.21, "B1–Cl3": 1.95}, "bader_charge_e": -0.22, "bader_charges_e": {"B1": 0.83, "H2": -0.53, "Cl3": -0.51}, "work_function_eV": {"clean": 5.33, "with_it": 5.17}, "d_band_centre_of_the_bonded_atoms_when_clean_eV": -1.46, "moment_of_the_cell_μB": {"clean": 41.45, "with_it": 40.39}, "largest_move_of_a_slab_atom_Å": 0.09, "wavenumbers_cm-1": "20 81 133 252 373 448 530 800 2488", "structure_Å": "B1 0.00 0.00 1.48; H2 -0.72 0.25 2.42; Cl3 1.81 -0.31 2.15; Ni(s) 1.20 0.88 0.06; Ni(s) -0.07 -1.31 0.00; Ni(s) -1.26 0.85 0.06; Ni(s) 2.46 -1.31 0.09"}}, "doubts": ["Some of these results are doubtful; see the notes after them."], "notes_on_the_results": {"doubts": ["On a rigid slab the saddle has no imaginary mode, so its lowest one is left out of the rates."]}, "run_times": ["a search for a fragment's poses with the learned potential PET-MAD (67 atoms): 191 s on 16 vCPUs (Intel Xeon).", "a search for a step's saddles with the learned potential PET-MAD (67 atoms): 1,202 s on 16 vCPUs (Intel Xeon).", "rev-vdW-DF2 search for a saddle and its ends in our DFT code, with the learned potential PET-MAD choosing the steps, 2 runs (67 atoms): 553 to 6,600 s each on 16 vCPUs (AMD EPYC, Intel Xeon).", "rev-vdW-DF2 relaxation of a slab in our DFT code (64 atoms): 78 s on 16 vCPUs (AMD EPYC).", "rev-vdW-DF2 single point on a slab in our DFT code, with a search for lower electronic states, 3 runs (64 to 67 atoms): 145 to 224 s each on 16 vCPUs (AMD EPYC, Intel Xeon).", "r²SCAN+rVV10 single point on a slab in our DFT code, with a search for lower electronic states, 2 runs (64 to 67 atoms): 328 to 550 s each on 16 vCPUs (AMD EPYC, Intel Xeon).", "optB88-vdW single point on a slab in our DFT code, with a search for lower electronic states, 2 runs (64 to 67 atoms): 158 to 975 s each on 16 vCPUs (AMD EPYC, Intel Xeon).", "RPBE single point on a slab in our DFT code, with a search for lower electronic states, 2 runs (64 to 67 atoms): 106 to 316 s each on 16 vCPUs (AMD EPYC, Intel Xeon).", "searches for saddles and their ends with a learned potential, and not DFT (67 atoms): 15 s on one shared H100.", "rev-vdW-DF2 force constants of an adsorbate by finite differences in our DFT code (67 atoms): 426 s on 16 vCPUs (AMD EPYC)."]}